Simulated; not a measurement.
{"formula": "SrRh(PO4)2", "space_group": "C2/m", "property": "altermagnetism and spin splitting", "method": {"name": "r²SCAN", "program": "dft", "known_error": "Its classing of a given order agreed with a second analysis for all 137 antiferromagnets in our tests, so it is as sure as the calculated order and structure."}, "notes": ["These values belong to the calculated collinear order, which may well not be the real one, and another order would have others.", "In the calculated order, spins are opposed in all of the Rh–Rh pairs at 4.72 Å and in none at 5.21 Å. The real crystal's pattern can be another.", "The remaining notes are on the crystal's structure and ground state.", "r²SCAN can choose the wrong magnetic order, or give one to a crystal that really has none."], "caution": "The crystal's structure or ground state is in some doubt; see the notes after the results.", "structure": {"cell": {"a": 7.87, "b": 5.214, "c": 7.436, "beta": 94.79}, "sites": [["Sr", "2a", 0, 0, 0], ["Rh", "2c", 0, 0, 0.5], ["P", "4i", 0.3722, 0, 0.712], ["O", "4i", 0.2444, 0, 0.5418], ["O", "4i", 0.3039, 0, 0.8953], ["O", "8j", 0.0162, 0.2555, 0.3007]], "relaxed_in": "r²SCAN", "starting_structure": "a calculated one from the Alexandria database"}, "values": {"is_altermagnet": false, "largest_spin_moment_within_a_sphere_μB": 0.42}, "ground_state": {"method": "r²SCAN", "program": "dft", "energy_above_hull_meV_per_atom": 28, "magnetic_order": "antiferromagnetic"}, "notes_on_the_results": {"notes": ["It isn't an altermagnet, since a translation takes one spin's atoms to the other's, which makes the two spins' bands the same at every k-point. None of the orders that were searched is one.", "The remaining notes are on the crystal's structure and ground state.", "Without a U, the gap in r²SCAN of a compound with moments on an open d shell can be several times too narrow.", "The ground state leaves out spin–orbit coupling, which is strong on Rh, and can change or remove the moments, and with them the order and any gap."]}}